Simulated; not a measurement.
{"formula": "Sc2Ni2BiSb", "space_group": "Pm", "property": "orbital make-up of the electronic states", "method": {"name": "r²SCAN, with Löwdin's projections of the states", "program": "our DFT code", "known_error": "In our tests on 61 crystals, our DFT code and VASP agreed within 0.05 eV on a centre and 1 point on a share nine times in ten, but another choice of orbitals often changes a share by 10 to 60% of itself, and typically moves a centre by 0.1 eV, or by 0.3 for an early metal's d and 0.7 for a metal's p."}, "notes": ["Our DFT code projects the states on free atoms' orbitals, made orthogonal by Löwdin's method, and our own script averages over energy, so counts and shares are approximate.", "A shell's centre is the mean energy of the middle 80% of its filled states, over all its element's atoms, and its marks are the means around their 10% and 90% points. Its count includes its share of the bonds, so a formally empty shell has one too.", "Energies are from the valence-band top, and states are counted down to −12 eV, or −17 for Sc 3d, Bi 6s, Bi 6p, Sb 5s and Sb 5p. A shell may have gaps between its marks, so its centre is a mean and needn't be a level. Weight in a distant band can pull a mark far out, and the centre too.", "The shares of the highest filled and the lowest empty state are means over any states that are degenerate with them. Those within 0.3 eV can differ, since a flatter band nearby can outweigh that state.", "The rest of the states lies in shells that aren't named, such as most elements' outer s, or in no orbital, as between the atoms. Most metals' empty p shells aren't projected on, so their neighbours' counts and shares take in part of that weight.", "The d shell of Sc is wide enough to take in part of the neighbours' states, so its weight in the filled states can be too high.", "These states are calculated without spin–orbit coupling, which would split Bi 6p and Sb 5p.", "The remaining notes are on the crystal's structure and ground state.", "The ground state's band edges weren't searched for again with spin–orbit coupling, so its gap with that may be too wide. The ground state's two gaps alone don't show whether spin–orbit coupling has inverted the bands.", "Without spin–orbit coupling, the gap in r²SCAN of a compound of Pb, Bi or Po can be far wider than the real one, as it is in PbTe and Bi₂Te₃."], "structure": {"cell": {"a": 8.69, "b": 4.342, "c": 13.032, "beta": 109.45}, "sites": [["Sc", "1a", 0, 0, 0], ["Sc", "1a", 0.2483, 0, 0.5042], ["Sc", "1a", 0.4932, 0, 0.9994], ["Sc", "1a", 0.7472, 0, 0.5016], ["Sc", "1b", 0.1249, 0.5, 0.7509], ["Sc", "1b", 0.3727, 0.5, 0.2526], ["Sc", "1b", 0.6172, 0.5, 0.7484], ["Sc", "1b", 0.8733, 0.5, 0.2535], ["Ni", "1a", 0.1901, 0, 0.8777], ["Ni", "1a", 0.4368, 0, 0.3821], ["Ni", "1a", 0.6771, 0, 0.8723], ["Ni", "1a", 0.9378, 0, 0.3815], ["Ni", "1b", 0.0638, 0.5, 0.1235], ["Ni", "1b", 0.3089, 0.5, 0.6267], ["Ni", "1b", 0.5533, 0.5, 0.1243], ["Ni", "1b", 0.8075, 0.5, 0.6213], ["Bi", "1a", 0.1228, 0, 0.2519], ["Bi", "1a", 0.622, 0, 0.2517], ["Bi", "1a", 0.872, 0, 0.7506], ["Bi", "1b", 0.7466, 0.5, 0.0006], ["Sb", "1a", 0.3713, 0, 0.751], ["Sb", "1b", 0.2475, 0.5, 0.0009], ["Sb", "1b", 0.4968, 0.5, 0.5017], ["Sb", "1b", 0.9977, 0.5, 0.502]], "relaxed_in": "r²SCAN", "starting_structure": "a calculated one from the Open Quantum Materials Database"}, "values": {"filled_shells": {"Sc 3d": {"electrons_per_atom": 1.9, "centre_eV": -2.33, "lower_mark_eV": -6.1, "upper_mark_eV": -0.7}, "Ni 3d": {"electrons_per_atom": 9.0, "centre_eV": -2.17, "lower_mark_eV": -3.4, "upper_mark_eV": -1.3}, "Bi 6s": {"electrons_per_atom": 1.6, "centre_eV": -11.79, "lower_mark_eV": -12.3, "upper_mark_eV": -9.3}, "Bi 6p": {"electrons_per_atom": 3.9, "centre_eV": -3.5, "lower_mark_eV": -5.4, "upper_mark_eV": -1.2}, "Sb 5s": {"electrons_per_atom": 1.6, "centre_eV": -10.32, "lower_mark_eV": -10.8, "upper_mark_eV": -7.7}, "Sb 5p": {"electrons_per_atom": 3.9, "centre_eV": -3.69, "lower_mark_eV": -5.5, "upper_mark_eV": -1.3}}, "shares_within_0.3_eV_of_the_valence_band_top_percent": {"Sc 3d": 66, "Bi 6p": 9, "Ni 3d": 8, "Sb 5p": 7, "the rest": 9}, "shares_within_0.3_eV_of_the_conduction_band_bottom_percent": {"Sc 3d": 50, "Ni 3d": 31, "Sb 5p": 6, "Bi 6p": 6, "the rest": 7}, "shares_of_the_highest_filled_state_percent": {"Sc 3d": 79, "Bi 6p": 6, "Sb 5p": 4, "Ni 3d": 1, "the rest": 11}, "shares_of_the_lowest_empty_state_percent": {"Sc 3d": 47, "Ni 3d": 36, "Sb 5p": 6, "Bi 6p": 6, "the rest": 5}}, "ground_state": {"method": "r²SCAN", "program": "our DFT code", "energy_above_hull_meV_per_atom": 2, "magnetic_order": "none"}, "run_times": {"this_property": ["Our DFT code, r²SCAN single point with density of states (24 atoms, 84 k-points, 455-point k-mesh for the density of states): 3.2 min on 16 vCPUs (AMD EPYC)."]}}